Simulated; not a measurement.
{"formula": "GeAsSe", "space_group": "Pnna", "property": "point defect", "of": {"defect": "Cl on Se's site"}, "method": {"name": "HSE06 supercell at one k-point, with the atoms relaxed from where r²SCAN+rVV10 left them after a search in PBEsol, and corrected for its size, with r²SCAN+rVV10's changes of energy in a larger supercell of 96 atoms", "program": "VASP 6.6.1, with our DFT code for the band gap and the permittivities, and pydefect 0.10.1 for the correction", "known_error": "Twenty donors' levels were 0.13 eV from measured ones on average, but the eight deeper than 0.1 eV were 0.3 off and the worst 1.2; those tests had no larger supercell and no relaxation in the hybrid."}, "notes": ["Charges from +1 to −1 were calculated, in a supercell of 48 atoms whose images lie 10.2 Å apart. There, at one mean-value k-point, away from Γ, VASP relaxed ten defect structures with PBEsol, and then, with r²SCAN+rVV10, the best at each charge that the defect held. A relaxation stops, often at its first step in the second functional, once it is predicted to gain under 4 meV more in the first or 8 meV in the second, and that gain is counted. One that runs out of steps may have up to 50 meV left. The size correction (after Kumagai and Oba) uses a static permittivity of 7.4 to 12.9 by axis.", "Only the nearest neighbours are listed, so longer bonds may be left out.", "The remaining notes are on the crystal's structure and ground state.", "The gap in r²SCAN+rVV10 is typically 20 to 30% too narrow, by our tests."], "caution": "Some of these results are doubtful; see the notes after them.", "values": {"host_band_gap_eV": 2.31, "stable_charges": [1, 0, -1], "transition_levels": [{"charges": "+1/0", "above_valence_band_eV": 1.58, "below_conduction_band_eV": 0.72}, {"charges": "0/-1", "above_valence_band_eV": 1.59, "below_conduction_band_eV": 0.71}], "capture_of_a_carrier": {"charge_before": 0, "captures": "hole", "zero_phonon_line_eV": 1.58, "relaxation_energy_eV": 0.62, "mean_phonon_energy_meV": 16, "huang_rhys_factor": 39.9, "classical_barrier_to_nonradiative_capture_eV": 0.37, "emission_peak_if_radiative_eV": 0.96, "emission_width_at_300_K_eV": 0.43}}, "structure": {"cell": {"a": 5.085, "b": 10.188, "c": 11.907}, "sites": [["Ge", "4c", 0.25, 0, 0.2343], ["Ge", "4d", 0.7052, 0.25, 0.25], ["As", "8e", 0.0785, 0.5855, 0.8688], ["Se", "8e", 0.0716, 0.6566, 0.39]], "relaxed_in": "r²SCAN+rVV10", "starting_structure": "a measured one from the Crystallography Open Database"}, "ground_state": {"method": "r²SCAN+rVV10", "program": "our DFT code", "energy_above_hull_meV_per_atom": 0, "magnetic_order": "none"}, "notes_on_the_results": {"notes": ["VASP then relaxed the perfect cell and three of the defect's structures in HSE06, on the same lattice but without dispersion forces. The perfect cell's atoms moved by up to 0.03 Å, which gained 0.04 eV, and the defect's structures were given the same moves beforehand. The valence-band top is the perfect cell's highest level, moved by r²SCAN's step from its k-point to the true top. The gap of 2.31 eV is HSE06's by our DFT code on r²SCAN's structure, plus the 0.04 eV by which relaxing widened it at the cell's k-point.", "With r²SCAN+rVV10, VASP also relaxed the states that are stable or nearly so in a larger supercell, of 96 atoms whose images lie 14.4 Å apart, and corrected them likewise. That changed their energies by −0.06 eV at +1, −0.09 eV at 0 and +0.01 eV at −1. HSE06 wasn't run in that cell, and its energies at those charges are given the same changes.", "As the Fermi level rises through the gap, the defect's charge goes from +1 to 0, then −1. (+1/0) lies 1.58 eV above the valence-band top and 0.72 eV below the conduction-band bottom. (0/−1) lies 1.59 eV above the valence-band top and 0.71 eV below the conduction-band bottom.", "Counting from the valence-band top, the study from r²SCAN+rVV10's energies, in HSE06's gap of 2.27 eV on r²SCAN's structure, has (+1/0) at 1.43 eV; (0/−1) at 1.51 eV.", "At a charge of +1, it has 2 Ge at 2.33 to 2.43 Å, where Se had 2 Ge at 2.36 Å, and lies 0.3 Å off the site. At a charge of 0, with one unpaired electron and 39% of the atoms' spin on one Ge, it has 2 Ge at 2.28 to 2.71 Å, where Se had 2 Ge at 2.36 Å, and lies 0.5 Å off the site. At a charge of −1, it has 1 Ge at 2.19 Å, where Se had 2 Ge at 2.36 Å, and one Ge atom has moved 1.6 Å away from the defect's site.", "The defect's own relaxation in HSE06 gained 0.04 eV at +1, 0.03 eV at 0 and 0.04 eV at −1.", "At a charge of 0 the defect can capture a hole from the valence-band top, which frees 1.58 eV. The atoms then move, by 6.3 amu^½ Å in mass-weighted distance, and give 0.62 eV to phonons, so the emission peaks at 0.96 eV. Of that relaxation, 0.02 eV is the correction for the cell's size, mostly for the ions' polarisation beyond it. The motion and its forces are only those within the cell. By the forces that set off that motion, the phonons' mean energy is 16 meV, and so the Huang–Rhys factor is 40. That makes the band 0.23 eV wide at half its height in the cold, and 0.43 eV at 300 K. The two states' parabolas cross 0.37 eV up, which is the classical barrier to capture without light. Any error in HSE06's gap passes into these energies. Stiff modes rule the phonons' mean energy, so the Huang–Rhys factor is a lower bound. In our one test, HSE06 put the emission of C in GaN 0.6 eV too low.", "The charge 0 is stable by only 0.01 eV, which is within this method's error, so it may not be stable at all."]}, "run_times": {"this_property": ["Our DFT code, r²SCAN single point (24 atoms, 16 k-points): 13 s on 4 vCPUs (AMD EPYC).", "Our DFT code, r²SCAN single point (24 atoms, 72 k-points): 9 s on 16 vCPUs (AMD EPYC).", "Our DFT code, r²SCAN single point with band energies, 3 runs (24 atoms, 16 k-points): from 11 s (bands at 36 k-points) to 13 s (bands at 52 k-points) on 16 vCPUs (AMD EPYC), summing to 36 s.", "Our DFT code, r²SCAN single point with band energies (24 atoms, 32 k-points, bands at 4 k-points): 28 s on 4 vCPUs (AMD EPYC).", "Our DFT code, HSE06 single point with band energies (24 atoms, 20 k-points, bands at 10 k-points): 6.6 min on 32 vCPUs (AMD EPYC).", "Our DFT code, r²SCAN DFPT Γ-point phonons, permittivity and Born charges with their ground state (24 atoms, 36 k-points, further k-points of its own for the field's response): 2.3 min on 16 vCPUs (AMD EPYC).", "pydefect, finite-size charge corrections, 15 runs: 2 to 3 s each on 4 vCPUs, summing to 33 s.", "Its runs, timed or not, include those on the perfect crystal, and the semilocal search for the defect's structures."]}}